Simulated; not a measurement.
{"formula": "Sr2Zn2O2SeS", "space_group": "P3m1", "property": "point defect", "of": {"defect": "N on S's site"}, "method": {"name": "DD-RSH-CAM supercell at one k-point, with the atoms held where r²SCAN left them after a search in PBEsol, and corrected for its size", "program": "VASP 6.6.1, with our DFT code for the band gap and the permittivities, and pydefect 0.10.1 for the correction", "known_error": "Four deep acceptors' levels were 0.4 to 1.2 eV deeper than measured."}, "notes": ["Charges from +1 to −1 were calculated, in a supercell of 56 atoms whose images lie 10.5 Å apart. There, at one mean-value k-point, away from Γ, VASP relaxed ten defect structures with PBEsol, and then, with r²SCAN, the best at each charge that the defect held. A relaxation stops, often at its first step in the second functional, once it is predicted to gain under 4 meV more in the first or 8 meV in the second, and that gain is counted. One that runs out of steps may have up to 50 meV left. The size correction (after Kumagai and Oba) uses a static permittivity of 9.2 to 10.9 by axis.", "Only the nearest neighbours are listed, so longer bonds may be left out.", "In our tests on nine oxides of Zn, Cd or main-group metals, DD-RSH-CAM's gap was always wider than the measured one, by 0.7 eV on average. So this gap may be too wide, and levels may lie nearer one edge or both than is given.", "The remaining notes are on the crystal's structure and ground state.", "The gap in r²SCAN is typically 20 to 30% too narrow, by our tests."], "values": {"host_band_gap_eV": 3.99, "stable_charges": [0, -1], "further_charges_may_be_stable": true, "transition_levels": [{"charges": "0/-1", "above_valence_band_eV": 1.63, "below_conduction_band_eV": 2.37}]}, "structure": {"cell": {"a": 3.968, "c": 11.684}, "sites": [["Sr", "1a", 0, 0, 0], ["Sr", "1b", "1/3", "2/3", 0.4887], ["Zn", "1c", "2/3", "1/3", 0.2643], ["Zn", "1c", "2/3", "1/3", 0.7754], ["O", "1c", "2/3", "1/3", 0.4257], ["O", "1c", "2/3", "1/3", 0.9369], ["Se", "1a", 0, 0, 0.6931], ["S", "1b", "1/3", "2/3", 0.1945]], "relaxed_in": "r²SCAN", "starting_structure": "a calculated one from the Open Quantum Materials Database"}, "ground_state": {"method": "r²SCAN", "program": "our DFT code", "energy_above_hull_meV_per_atom": 3, "magnetic_order": "none"}, "notes_on_the_results": {"notes": ["VASP then ran DD-RSH-CAM on three of the defect's structures and on the perfect cell, with the atoms held. Those are the states that were stable in r²SCAN or might become so, and the hybrid hasn't tested any other charge. The valence-band top is the perfect cell's highest level, moved by r²SCAN's step from its k-point to the true top, and the gap of 4.0 eV is DD-RSH-CAM's by our DFT code. DD-RSH-CAM's share of exact exchange falls from 100% at short range to 22% at long range, which is the inverse of the crystal's electronic permittivity, and is half way between at 0.4 Å.", "As the Fermi level rises through the gap, the defect's charge goes from 0 to −1. (0/−1) lies 1.63 eV above the valence-band top and 2.37 eV below the conduction-band bottom. No positive state was found to be stable in the gap (but no starting structure put a second hole into the first one's distortion).", "Counting from the valence-band top, the study from r²SCAN's energies, in HSE06's gap of 3.1 eV, has (0/−1) at 1.02 eV. That puts (0/−1) 2.08 eV below HSE06's conduction-band bottom. That study's energy at a charge of 0 isn't plain r²SCAN's, whose self-interaction tends to spread a carrier. The trapped hole's energy is taken from its orbital, as calculated in the same structure without that carrier.", "At a charge of −1, it has 3 Zn at 1.99 Å and 3 Sr at 3.01 Å, where S had 3 Zn at 2.43 Å and 4 Sr at 3.23 to 3.44 Å (of which 1 Sr is now 3.79 Å away). At a charge of 0, with one unpaired electron and 83% of the atoms' spin on one N, it has 3 Zn at 2.03 Å and 4 Sr at 3.42 Å, where S had 3 Zn at 2.43 Å and 4 Sr at 3.23 to 3.44 Å.", "With self-interaction taken out, the study in r²SCAN traps a hole 1.02 eV from the valence-band top, at a charge of 0. Methods can differ by half an eV or more on such a carrier, even on one structure."]}, "run_times": {"this_property": ["Our DFT code, r²SCAN DFPT permittivity and Born charges with their ground state (8 atoms, 144 k-points, further k-points of its own for the field's response): 23 s on 16 vCPUs (AMD EPYC).", "Our DFT code, RPA@r²SCAN dielectric matrix at one q-point with its ground state (8 atoms, 4 k-points, 665 empty bands, 150 eV screening cutoff): 10 s on 16 vCPUs (AMD EPYC).", "Our DFT code, DD-RSH-CAM single point (8 atoms, 72 k-points): 36 s on 16 vCPUs (AMD EPYC).", "Our DFT code, r²SCAN single point (8 atoms, 72 k-points): 7 s on 4 vCPUs (AMD EPYC).", "Our DFT code, HSE06 single point (8 atoms, 72 k-points): 36 s on 16 vCPUs (AMD EPYC).", "Our DFT code, r²SCAN single point with band energies (8 atoms, 144 k-points, bands at 4 k-points): 7 s on 4 vCPUs (AMD EPYC).", "Our DFT code, r²SCAN DFPT Γ-point phonons, permittivity and Born charges with their ground state (8 atoms, 144 k-points, further k-points of its own for the field's response): 40 s on 16 vCPUs (AMD EPYC).", "pydefect, finite-size charge corrections, 17 runs: 2 to 4 s each on 4 vCPUs, summing to 44 s.", "Its runs, timed or not, include those on the perfect crystal, and the semilocal search for the defect's structures."]}}